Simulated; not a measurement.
{"formula": "Y3ONS2", "space_group": "C2/m", "property": "band gap under pressure", "method": {"name": "r²SCAN, from cells of slightly less and more volume with the shape and atoms relaxed, at 0 K", "program": "dft", "known_error": "In our tests of r²SCAN on nine mostly stiff crystals without moments, the gap's dE/d ln V was on average 1.0 eV from the measured one and its dE/dP 7 meV per GPa, though a soft crystal's error per GPa can be many times that."}, "notes": ["The remaining notes are on the crystal's structure and ground state.", "The gap in r²SCAN is typically 20 to 30% too narrow, by our tests."], "structure": {"cell": {"a": 15.134, "b": 3.825, "c": 9.522, "beta": 99.54}, "sites": [["Y", "4i", 0.0524, 0, 0.2625], ["Y", "4i", 0.1967, 0, 0.672], ["Y", "4i", 0.3895, 0, 0.0555], ["O", "4i", 0.4599, 0, 0.8613], ["N", "4i", 0.0951, 0, 0.8055], ["S", "4i", 0.2152, 0, 0.1519], ["S", "4i", 0.3648, 0, 0.5302]], "relaxed_in": "r²SCAN", "starting_structure": "a calculated one, made by putting other elements into a structure from the Materials Project or the Crystallography Open Database and relaxing it with the learned potential PET-OMat"}, "values": {"gap_slope_with_pressure_meV_per_GPa": -29.4, "gap_slope_with_log_volume_eV": 2.59, "least_direct_gap_slope_with_log_volume_eV": 2.98, "hydrostatic_bulk_modulus_GPa": 87.9}, "ground_state": {"method": "r²SCAN", "program": "dft", "energy_above_hull_meV_per_atom": 7, "band_gap_eV": 2.59, "magnetic_order": "none"}, "notes_on_the_results": {"notes": ["With 2% less and more volume (steps of 0.02 in ln V), and the shape and atoms relaxed, the pressure changes by +1.82 and −1.70 GPa, which is a bulk modulus of 87.9 GPa. Each 1% of volume changes a by 0.38%, b by 0.25% and c by 0.42%, and the angles too.", "The r²SCAN gap changes by −52 meV when squeezed and by +52 meV when stretched, so dE/d ln V is 2.59 eV and dE/dP is −29.4 meV per GPa.", "The least direct gap changes by −59 meV when squeezed and by +60 meV when stretched, so its dE/d ln V is 2.98 eV and its dE/dP is −33.9 meV per GPa."]}, "run_times": {"this_property": ["r²SCAN relaxation in a fixed cell, 7 runs (14 atoms, 144 k-points): from 13 s to 21 s (both of those: 5 steps) on 16 vCPUs (AMD EPYC), summing to 1.8 min.", "r²SCAN single point with band energies, 3 runs (14 atoms, 36 k-points, bands at 61 k-points): 6 to 10 s each on 16 vCPUs, summing to 24 s.", "Together these used 36 vCPU-minutes."]}}